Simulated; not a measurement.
{"formula": "CeSe2Br2", "space_group": "C2/m", "property": "Bader charges", "method": {"name": "r²SCAN+rVV10, with Bader's analysis of the density", "program": "our DFT code", "known_error": "In our tests on over 100 crystals, our DFT code's and VASP's mean charges of an element differed by 0.01 e in the median, and by about 0.3 e at most, in perchlorates, where our DFT code's match a calculation with all the electrons."}, "notes": ["A Bader charge is not an oxidation state: in a salt it's usually smaller, and in an alloy it also counts how the atoms share the space.", "Our own script averages the atoms' charges, and gives any maximum of the density on a bond between two like atoms of a non-metal or metalloid to those atoms.", "The remaining notes are on the crystal's structure and ground state.", "r²SCAN leaves the 4f electron of trivalent Ce at the Fermi level, which can make an insulator a metal. A partly filled 4f shell has several states in r²SCAN, and a calculation can end in one that is up to 0.1 eV per atom above the lowest."], "caution": "The crystal's structure or ground state is in some doubt; see the notes after the results.", "structure": {"cell": {"a": 7.098, "b": 13.341, "c": 7.102, "beta": 112.45}, "sites": [["Ce", "4g", 0, 0.148, 0], ["Se", "4i", 0.1406, 0, 0.333], ["Se", "4i", 0.3317, 0, 0.1321], ["Br", "8j", 0.2716, 0.2973, 0.253]], "relaxed_in": "r²SCAN+rVV10", "starting_structure": "a calculated one from the Alexandria database"}, "values": {"mean_charges_e": {"Ce": 1.9, "Se": -0.36, "Br": -0.59}, "mean_basin_volumes_Å3": {"Ce": 18.7, "Se": 32.3, "Br": 35.3}}, "ground_state": {"method": "r²SCAN+rVV10", "program": "our DFT code", "energy_above_hull_meV_per_atom": 66, "magnetic_order": "none"}, "notes_on_the_results": {"notes": ["The remaining notes are on the crystal's structure and ground state.", "The crystal's relaxation moved far from the starting structure.", "At its size, the gap in r²SCAN+rVV10 is typically 20 to 40% too narrow, by our tests, and can be under half the real one.", "Its Ce comes out tetravalent, with no moment, which is doubtful in a compound without N, O, F or Cl: in our tests Ce was trivalent in all 30 such compounds that had a gap and a measured structure, though most of their formulas ask for that. So the real crystal, if it exists, may have moments on Ce, and then a narrower gap or none, whatever the method's usual error."]}, "run_times": {"this_property": ["Our DFT code, r²SCAN+rVV10 single point with Bader charges (10 atoms, 135 k-points): 52 s on 16 vCPUs (Intel Xeon)."]}}